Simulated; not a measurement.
{"formula": "Tl3Cu2O4", "space_group": "C2/c", "property": "altermagnetism and spin splitting", "method": {"name": "r²SCAN+U (U = 3 eV on Cu)", "program": "dft", "known_error": "Its classing of a given order agreed with a second analysis for all 137 antiferromagnets in our tests, so it is as sure as the calculated order and structure."}, "notes": ["These values belong to the calculated collinear order, which may well not be the real one, and another order would have others.", "In the calculated order, spins are opposed in all of the Cu–Cu pairs at 4.74 Å and in none at 5.09 Å. The real crystal's pattern can be another.", "The values leave out spin–orbit coupling.", "The remaining notes are on the crystal's structure and ground state.", "In our tests on ten oxides and oxychlorides of divalent Cu, the gap in r²SCAN with a U missed measured ones by 0.4 eV on average, and was from 1.0 too narrow to 0.4 too wide.", "r²SCAN+U can choose the wrong magnetic order, or give one to a crystal that really has none.", "Where Cu is beyond divalent, the gap and the moments can be false: r²SCAN with a U gave both to LaCuO₃, whose films are paramagnetic metals (Wang et al., arXiv:2504.07369, 2025)."], "caution": "The crystal's structure or ground state is in some doubt; see the notes after the results.", "structure": {"cell": {"a": 16.883, "b": 7.128, "c": 5.481, "beta": 109.1}, "sites": [["Tl", "4e", 0, 0.1718, 0.25], ["Tl", "8f", 0.1347, 0.3377, 0.9049], ["Cu", "8f", 0.1883, 0.1085, 0.466], ["O", "8f", 0.1223, 0.0282, 0.6707], ["O", "8f", 0.2489, 0.2797, 0.7228]], "relaxed_in": "r²SCAN+U (U = 3 eV on Cu)", "starting_structure": "a calculated one from the Alexandria database"}, "values": {"is_altermagnet": false, "largest_spin_moment_within_a_sphere_μB": 0.6, "best_other_order_less_best_altermagnet_meV_per_magnetic_atom": -28}, "ground_state": {"method": "r²SCAN+U", "program": "dft", "energy_above_hull_meV_per_atom": 73, "magnetic_order": "antiferromagnetic"}, "notes_on_the_results": {"notes": ["It isn't an altermagnet, since a translation takes one spin's atoms to the other's, which makes the two spins' bands the same at every k-point. Of the orders that were searched, the best altermagnet lies 28 meV per magnetic atom higher. That compares the best order of each sort on the structure and k-points of the search's rougher runs, and so leaves out what each gains by relaxing.", "The remaining notes are on the crystal's structure and ground state.", "In its magnetic order, a distortion shifts atoms by up to 0.09 Å, which is averaged out in the structure that is given.", "The ground state's band edges weren't searched for again with spin–orbit coupling, so its gap with that may be too wide."]}}